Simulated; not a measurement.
{"formula": "SrRh2As2", "space_group": "P2_1/c", "property": "orbital make-up of the electronic states", "method": {"name": "r²SCAN, with Löwdin's projections of the states", "program": "our DFT code", "known_error": "In our tests on 61 crystals, our DFT code and VASP agreed within 0.05 eV on a centre and 1 point on a share nine times in ten, but another choice of orbitals often changes a share by 10 to 60% of itself, and typically moves a centre by 0.1 eV, or by 0.3 for an early metal's d and 0.7 for a metal's p."}, "notes": ["Our DFT code projects the states on free atoms' orbitals, made orthogonal by Löwdin's method, and our own script averages over energy, so counts and shares are approximate.", "A shell's centre is the mean energy of the middle 80% of its filled states, over all its element's atoms, and its marks are the means around their 10% and 90% points. Its count includes its share of the bonds, so a formally empty shell has one too.", "Energies are from the Fermi level, and states are counted down to −12 eV, or −17 for As 4s and As 4p. A shell may have gaps between its marks, so its centre is a mean and needn't be a level. Weight in a distant band can pull a mark far out, and the centre too.", "Densities of states are of both spins, and are converged to about 5%, except beside narrow peaks and in dips. Those at the Fermi level are averaged over about 0.1 eV, so beside a steep edge they take in its tail.", "The rest of the states lies in shells that aren't named, such as most elements' outer s, or in no orbital, as between the atoms. Most metals' empty p shells aren't projected on, so their neighbours' counts and shares take in part of that weight.", "The empty d shell of Sr is projected on for the shares, and not for the counts.", "The d shell of Sr is wide enough to take in part of the neighbours' states, so its weight at the Fermi level can be too high."], "values": {"filled_shells": {"Rh 4d": {"electrons_per_atom": 8.3, "centre_eV": -3.15, "lower_mark_eV": -5.4, "upper_mark_eV": -1.3}, "As 4s": {"electrons_per_atom": 1.7, "centre_eV": -11.94, "lower_mark_eV": -12.8, "upper_mark_eV": -6.5}, "As 4p": {"electrons_per_atom": 3.7, "centre_eV": -4.25, "lower_mark_eV": -6.0, "upper_mark_eV": -1.1}}, "states_at_the_fermi_level_per_eV_per_atom": 0.32, "mean_states_per_eV_per_atom_in_ranges_from_the_fermi_level": {"−1.5 to 0 eV": 0.46, "−0.3 to 0 eV": 0.23, "0 to 0.3 eV": 0.48, "0 to 1.5 eV": 0.59}, "shares_at_the_fermi_level_percent": {"Rh 4d": 41, "As 4p": 30, "Sr 4d": 18, "As 4s": 2, "the rest": 9}, "states_at_the_fermi_level_per_eV_per_atom_of_its_element": {"Sr 4d": 0.28, "Rh 4d": 0.33, "As 4s": 0.017, "As 4p": 0.24}}, "structure": {"cell": {"a": 4.227, "b": 11.388, "c": 8.436, "beta": 95.54}, "sites": [["Sr", "4e", 0.244, 0.2455, 0.1355], ["Rh", "4e", 0.2215, 0.0077, 0.8813], ["Rh", "4e", 0.3136, 0.5111, 0.8518], ["As", "4e", 0.1821, 0.5888, 0.1131], ["As", "4e", 0.2794, 0.6209, 0.6094]], "relaxed_in": "r²SCAN", "starting_structure": "a calculated one from the Materials Cloud three-dimensional crystals database, as copied in the data set Massive Atomic Diversity"}, "ground_state": {"method": "r²SCAN", "program": "our DFT code", "energy_above_hull_meV_per_atom": 0, "magnetic_order": "none"}, "notes_on_the_results": {"notes": ["Within 1.5 eV of the Fermi level the density of states, per eV and atom and averaged over about 0.1 eV, is highest (0.80) at +0.50 eV. Within 1.5 eV of the Fermi level it is lowest (0.23) at −0.25 eV."]}, "run_times": {"this_property": ["Our DFT code, r²SCAN single point with density of states, 2 runs (20 atoms, 135 k-points, 768-point k-mesh for the density of states): 2.0 min each on 16 vCPUs (AMD EPYC).", "Of these, the runs added for the analysis of the shells (methods run: r²SCAN) used 33 vCPU-minutes.", "Of these, the runs added for the analysis of the Fermi level (methods run: r²SCAN) used 33 vCPU-minutes.", "A calculation may also rest on runs that weren't added for it."]}}